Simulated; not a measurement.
{"formula": "C14H14FeO7", "space_group": "P2_1", "property": "spin–orbit splittings at the band edges", "method": {"name": "r²SCAN with spin–orbit coupling", "program": "dft", "known_error": "In our tests on 11 semiconductors with no atom heavier than tellurium, r²SCAN's split-off energies were typically 5% under the measured ones (in Carrier and Wei, arXiv:cond-mat/0403409), while its gaps are usually too narrow, and its spin splittings have had only one test against measurement (Sakano et al., arXiv:1205.3005)."}, "notes": ["The bands, and so the gap, were made self-consistent with spin–orbit coupling, with no atom moved.", "Coordinates of k are in the reciprocal axes of the conventional cell.", "The remaining notes are on the crystal's structure and ground state.", "In a crystal of molecules, the gap in r²SCAN+rVV10 was typically 35 to 45% narrower than by G₀W₀ in our tests."], "values": {"r²SCAN_gap_without_the_coupling_eV": 3.52, "r²SCAN_gap_with_the_coupling_eV": 3.52, "valence_top_at": "near k = (0.17, 0.42, 0.33)", "conduction_bottom_at": "zone-boundary point k = (0, 0.5, 0)", "valence_spin_splitting_meV": 2, "conduction_spin_splitting_meV": 0}, "structure": {"cell": {"a": 9.948, "b": 7.056, "c": 10.472, "beta": 110.22}, "sites": [["Fe", "2a", 0.1367, 0.0055, 0.3119], ["H", "2a", 0.2198, 0.1157, 0.0943], ["H", "2a", 0.1861, 0.7735, 0.0506], ["H", "2a", 0.2063, 0.5205, 0.6916], ["H", "2a", 0.2127, 0.5673, 0.2323], ["H", "2a", 0.2886, 0.7146, 0.801], ["H", "2a", 0.288, 0.4644, 0.0372], ["H", "2a", 0.3221, 0.0005, 0.7496], ["H", "2a", 0.3299, 0.2421, 0.7101], ["H", "2a", 0.3408, 0.1722, 0.8773], ["H", "2a", 0.3678, 0.2354, 0.328], ["H", "2a", 0.3959, 0.543, 0.7541], ["H", "2a", 0.4019, 1.0098, 0.5239], ["H", "2a", 0.4442, 0.3278, 0.1157], ["H", "2a", 0.4361, 0.4795, 0.9795], ["C", "2a", 0.0016, 0.8576, 0.2063], ["C", "2a", 0.0544, 0.2231, 0.2483], ["C", "2a", 0.088, 0.0332, 0.4592], ["C", "2a", 0.2527, 0.0163, 0.1785], ["C", "2a", 0.2753, 0.8167, 0.1414], ["C", "2a", 0.2815, 0.65, 0.4931], ["C", "2a", 0.2862, 0.781, 0.3842], ["C", "2a", 0.2934, 0.6794, 0.2604], ["C", "2a", 0.295, 0.6209, 0.7207], ["C", "2a", 0.3343, 0.0884, 0.3098], ["C", "2a", 0.3511, 0.9643, 0.4195], ["C", "2a", 0.3705, 0.1358, 0.7896], ["C", "2a", 0.4047, 0.4645, 0.0688], ["C", "2a", 0.4691, 0.623, 0.1694], ["O", "2a", -0.0024, 0.3603, 0.2], ["O", "2a", 0.0502, 0.0597, 0.5494], ["O", "2a", 0.0854, 0.2637, 0.867], ["O", "2a", 0.2752, 0.4787, 0.4822], ["O", "2a", 0.2877, 0.7412, 0.608], ["O", "2a", 0.4072, 0.8015, 0.1152], ["O", "2a", 0.4327, 0.5987, 0.2886]], "relaxed_in": "r²SCAN+rVV10", "starting_structure": "a measured one from the Crystallography Open Database"}, "ground_state": {"method": "r²SCAN+rVV10", "program": "dft", "energy_above_hull_meV_per_atom": 257, "magnetic_order": "none"}, "notes_on_the_results": {"notes": ["Without the coupling, neither edge is a threefold level that lies clear of the other bands, so no split-off energy is given.", "Spins at the valence edge: the band's two branches lie 2.0 meV apart. The edge lies 0.146 Å⁻¹ from the zone-boundary point k = (0, 0.5, 0.5), where time reversal makes them meet, and 2.6 meV higher than the band there. That is more than the splitting, so the edge has been moved by something else, and no linear coefficient describes it.", "Spins at the conduction edge: the band's two branches lie within 1 meV of each other. At the zone-boundary point k = (0, 0.5, 0) the level is fourfold, or nearly, so no one linear coefficient describes it.", "The remaining notes are on the crystal's structure and ground state.", "Its volume ends 6% smaller than in the measured structure from which it began. The calculation leaves out thermal and zero-point expansion."]}, "run_times": {"this_property": ["r²SCAN single point, 2 runs (72 atoms): 15 s (18 k-points) and 42 s (60 k-points) on 16 vCPUs (Intel Xeon).", "r²SCAN single point with band energies, 2 runs (72 atoms, 18 k-points): 59 s (bands at 36 k-points) and 82 s (bands at 52 k-points) on 16 vCPUs (Intel Xeon).", "r²SCAN+SOC single point with band energies (72 atoms, 18 k-points, with a search for the band edges over many further k-points): 6.5 min on 16 vCPUs (Intel Xeon).", "Together these used 2.6 vCPU-hours."]}}